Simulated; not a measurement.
{"formula": "NiSiTe", "space_group": "Pca2_1", "property": "Seebeck coefficient against doping and temperature", "of": {"carriers": "holes"}, "method": {"name": "Boltzmann equation at a constant relaxation time, on r²SCAN's bands with spin–orbit coupling", "program": "The DFT code and BoltzTraP2 26.3.1", "known_error": "In our tests on six undoped semimetals at 300 K, it had the wrong sign in four, and missed the measured coefficients by 9 to 177 μV/K. In later tests with the DFT code on ScAs and WSi₂, whose bands overlap by over 1 eV, it had the right signs, and missed their small coefficients by up to 7 μV/K. Our only test on a doped crystal whose bands overlap by over 0.1 eV in r²SCAN was Cu₃SbSe₄, which is really a semiconductor, and there it missed measured coefficients by up to 340 μV/K."}, "notes": ["BoltzTraP2 interpolated the bands from 791 k-points that symmetry leaves distinct, and misses further points near the edges by about 5 meV.", "Each mass is that of one parabolic band with as many holes and the same conductivity or Seebeck coefficient. Those are of the holes alone, and count the undoped crystal's own among them.", "The values without an axis are for grains of all orientations side by side.", "While one sign of carrier conducts, the coefficient depends on how the relaxation time changes with energy, and not on its length. The second set of values has scattering in proportion to the density of states, which in doped crystals missed measurements by more, nearly always falling short, and sometimes had the wrong sign. Among undoped semimetals it had the measured sign in CoSi, NbP, NbAs, TaAs and ScAs, but on r²SCAN's bands not in Fe₂VAl.", "Doping only moves the Fermi level in the static crystal's bands, which is crude at 10²¹ per cm³. Phonon drag and polarons are left out, and whether the crystal can be so doped or so heated isn't calculated."], "caution": "Some of these results are doubtful; see the notes after them.", "structure": {"cell": {"a": 5.945, "b": 6, "c": 5.943}, "sites": [["Ni", "4a", 0.018, 0.2263, 0], ["Si", "4a", 0.1302, 0.1108, 0.364], ["Te", "4a", 0.1222, 0.6376, 0.1175]], "relaxed_in": "r²SCAN", "starting_structure": "a guess, made by putting other elements into a known structure and scaling its cell"}, "values": {"net_doping_per_cm3": [1e+18, 1e+19, 1e+20, 1e+21], "seebeck_coefficient_microvolt_per_K": {"300 K": [41, 41, 44, 48], "600 K": [65, 66, 70, 75], "900 K": [65, 66, 71, 83]}, "seebeck_coefficient_with_scattering_by_density_of_states_microvolt_per_K": {"300 K": [-4, -4, -3, 15], "600 K": [-7, -6, -4, 19], "900 K": [-5, -5, -3, 14]}, "seebeck_coefficient_by_axis_microvolt_per_K": {"a": {"300 K": [39, 40, 42, 41], "600 K": [61, 62, 65, 65], "900 K": [64, 64, 68, 73]}, "b": {"300 K": [47, 47, 50, 55], "600 K": [78, 79, 83, 85], "900 K": [79, 80, 85, 92]}, "c": {"300 K": [36, 37, 42, 50], "600 K": [57, 57, 64, 76], "900 K": [54, 55, 61, 83]}}, "conductivity_over_relaxation_time_1e18_per_ohm_m_s": {"300 K": [44, 44, 47, 90], "600 K": [49, 49, 52, 89], "900 K": [56, 56, 58, 87]}, "conductivity_over_relaxation_time_by_axis_1e18_per_ohm_m_s": {"a": {"300 K": [54, 54, 58, 100], "600 K": [58, 58, 62, 100], "900 K": [64, 64, 67, 97]}, "b": {"300 K": [39, 39, 43, 86], "600 K": [44, 44, 47, 87], "900 K": [51, 51, 54, 86]}, "c": {"300 K": [39, 39, 42, 79], "600 K": [44, 44, 47, 79], "900 K": [52, 52, 54, 79]}}, "undoped_seebeck_coefficient_microvolt_per_K": {"300 K": 40, "600 K": 65, "900 K": 65}, "undoped_seebeck_coefficient_with_scattering_by_density_of_states_microvolt_per_K": {"300 K": -4, "600 K": -7, "900 K": -5}, "undoped_seebeck_coefficient_by_axis_microvolt_per_K": {"a": {"300 K": 39, "600 K": 61, "900 K": 64}, "b": {"300 K": 47, "600 K": 78, "900 K": 79}, "c": {"300 K": 36, "600 K": 56, "900 K": 54}}, "undoped_conductivity_over_relaxation_time_1e18_per_ohm_m_s": {"300 K": 44, "600 K": 49, "900 K": 56}, "undoped_conductivity_over_relaxation_time_by_axis_1e18_per_ohm_m_s": {"a": {"300 K": 53, "600 K": 58, "900 K": 64}, "b": {"300 K": 39, "600 K": 44, "900 K": 51}, "c": {"300 K": 38, "600 K": 44, "900 K": 52}}, "undoped_carriers_of_each_sign_per_cm3": {"300 K": 3e+20, "600 K": 3.7e+20, "900 K": 4.8e+20}, "fermi_level_below_the_valence_band_top_eV": {"300 K": [0.17, 0.17, 0.18, 0.27], "600 K": [0.15, 0.15, 0.16, 0.26], "900 K": [0.13, 0.13, 0.14, 0.24]}, "conductivity_mass_in_electron_masses": {"300 K": [0.3, 0.3, 0.31, 0.37], "600 K": [0.34, 0.34, 0.35, 0.4], "900 K": [0.4, 0.4, 0.4, 0.45]}, "seebeck_mass_in_electron_masses": {"300 K": [1.4, 1.4, 1.5, 2.1], "600 K": [1.6, 1.6, 1.7, 1.9], "900 K": [1.6, 1.7, 1.7, 1.7]}, "highest_power_factor_over_relaxation_time_1e10_W_per_m_K2_s": {"300 K": 21, "600 K": 50, "900 K": 60}, "doping_at_that_power_factor_per_cm3": {"300 K": 1e+21, "600 K": 1e+21, "900 K": 1e+21}, "seebeck_coefficient_at_that_power_factor_microvolt_per_K": {"300 K": 48, "600 K": 75, "900 K": 83}, "overlap_of_these_bands_eV": 0.4}, "ground_state": {"method": "r²SCAN", "program": "dft", "energy_above_hull_meV_per_atom": 220, "magnetic_order": "none"}, "notes_on_the_results": {"notes": ["The undoped crystal's own electrons and holes change the coefficient by 10 μV/K or more up to 10²¹ per cm³ at 300 K, up to 10²¹ at 600 K and up to 10²¹ at 900 K, and the second set's often at heavier doping and lower temperature too. Those values hang on the overlap, and on giving electrons and holes the same relaxation time. r²SCAN can close a real gap. HSE06 gives these bands no gap.", "The bands have an overlap of 0.40 eV, against an overlap of 0.37 eV without spin–orbit coupling. A narrow gap or an overlap can change much with the method, and these results with it.", "Within 0.3 eV of their top, the valence bands have maxima at a point near k = (0.33, 0.33, 0) (4 valleys, in one spin–orbit branch), at a point near k = (0, 0.02, 0.23) (2 valleys, 0.03 eV lower), at a point near k = (0.28, 0, 0) (2 valleys, in one spin–orbit branch, 0.04 eV lower), at a point near k = (0.33, 0.33, 0) (4 valleys, in one spin–orbit branch, 0.08 eV lower) and further off at other points. Here k is in the reciprocal axes of the conventional cell. Valleys with a barrier of under 15 meV between them count as one. Where the coupling parts the spins, a valley that is named for a point may lie beside it.", "If the real crystal has a gap, even HSE06 may leave it too narrow or closed, since the structure was relaxed without one, which can move the bonds that set it.", "The undoped values hang on the overlap, and the coefficient above all on the assumption that electrons and holes have the same relaxation time. At 300, 600 and 900 K the two sets disagree even in its sign, so the bands alone don't settle it.", "The highest power factor is sought among the dopings of 10¹⁷ to 10²¹ per cm³ that give the coefficient the carriers' own sign, and leave the Fermi level within 0.5 eV of the overlap. At 300, 600 and 900 K it is still rising at one of those limits. At 300, 600 and 900 K its coefficient is under 100 μV/K in size, so the carriers' own conduction of heat would leave a poor thermoelectric.", "The remaining notes are on the crystal's structure and ground state.", "Another structure of this formula, one built by analogy with a form of PtSiTe, in space group Pbca, lies 84 meV per atom below the crystal."]}, "run_times": {"this_property": ["r²SCAN+SOC single point with band energies, 7 runs (12 atoms, 250 k-points): from 29 s (bands at 45 k-points) to 2.0 min (bands at 129 k-points) on 16 vCPUs, summing to 9.1 min.", "BoltzTraP2, band interpolation and Boltzmann transport (12 atoms, 24 bands, 791 irreducible k-points): 29 s on 4 vCPUs (Intel Xeon).", "BoltzTraP2, band interpolation and search for valleys (12 atoms, 24 bands, 791 irreducible k-points): 19 s on 4 vCPUs (Intel Xeon).", "Together these used 2.5 vCPU-hours."]}}